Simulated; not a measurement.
{"formula": "V5Fe6Ga", "space_group": "Immm", "property": "relaxed structure and formation energy", "method": {"name": "r²SCAN", "program": "dft", "known_error": "On magnetic metals in our tests, it missed measured formation enthalpies by 0.08 eV per atom and volumes by 2% on average. Its competing phases and elements may have used any of our builds. Put on one zero, their energies agreed within 0.13 meV per atom in nine of ten, but about one magnetic run in fifty ended in another state."}, "notes": ["A learned potential took the relaxation's first steps, and DFT finished it. No distortion of lower symmetry was looked for, except any that an order of spins or orbitals brings, so the crystal may be unstable against one.", "The hull is built from a list of measured and predicted phases of these elements, in the same method. Most of those were relaxed by a learned potential and then loosely by DFT, which in a few left the potential's cell as it was.", "In our tests the cohesive energies of 22 transition metals missed by 0.4 eV per atom on average, and a compound carries its elements' errors in proportion.", "The states at the Fermi level are averaged over about 0.1 eV.", "A label such as V1 counts that element's sites, in the structure's order.", "The formation energy is relative to bcc V, ferromagnetic bcc Fe and α-Ga.", "Our list of phases has no other structure of this formula, so none was compared.", "r²SCAN puts the magnetic metals Cr, Fe and Co too low in energy beside many of their compounds, so one that has been made can seem unstable, most of all where that element is among its competing phases. In our tests, the formation energies of CoSb, Co₂P, Zr₂Co, HfCo₂, FeGe, FeSi and Cr₃Si lay about 0.1 to 0.2 eV per atom above measured ones, but those of Pt's alloys with Cr or Fe (CrPt₃, FePt, FePt₃ and Fe₃Pt) lay about as far below.", "r²SCAN can give a metal moments that are too large, or that the real one lacks, and can choose the wrong order."], "values": {"formation_energy_eV_per_atom": -0.076, "energy_above_hull_meV_per_atom": 94, "cohesive_energy_eV_per_atom": 4.59, "band_gap_eV": 0.0, "states_at_fermi_level_per_eV_per_atom": 0.98, "unenhanced_sommerfeld_coefficient_mJ_per_K2_per_mol_of_atoms": 2.31, "density_g_per_cm3": 7.22, "volume_Å3_per_atom": 12.64, "magnetic_order": "ferrimagnetic", "kind_of_order_is_decided_in_this_method": true, "net_moment_μB_per_formula_unit": 6.17, "dimensions_of_bonding": 3, "is_polar": false, "nearest_neighbours_Å": {"V–Fe": 2.5, "Fe–Ga": 2.59}, "neighbours": {"V1": "8 Fe (4 at 2.50 and 4 at 2.56 Å), 2 Ga at 2.94 Å and 4 V at 2.95 Å", "V2": "8 Fe (4 at 2.54 and 4 at 2.56 Å), 2 Ga at 2.89 Å and 4 V (2 at 2.94 and 2 at 2.96 Å)", "V3": "8 Fe (4 at 2.51 and 4 at 2.52 Å) and 6 V (2 at 2.94, 2 at 2.95 and 2 at 2.96 Å)", "Fe1": "6 V (2 at 2.50, 2 at 2.51 and 2 at 2.54 Å), 2 Ga at 2.59 Å and 5 Fe (1 at 2.79 and 4 at 2.96 Å)", "Fe2": "7 V at 2.51 to 2.56 Å, 1 Ga at 2.60 Å and 6 Fe at 2.87 to 3.01 Å", "Ga": "8 Fe (4 at 2.59 and 4 at 2.60 Å) and 6 V (4 at 2.89 and 2 at 2.94 Å)"}, "lowest_mixture_of_other_formulas": [{"formula": "VFe3", "space_group": "Immm", "share_of_atoms": 0.667, "formation_energy_eV_per_atom": -0.115, "structure_is_from": "our own calculations"}, {"formula": "V3Ga", "space_group": "Fm-3m", "share_of_atoms": 0.333, "formation_energy_eV_per_atom": -0.278, "structure_is_from": "our own calculations"}], "energy_above_that_mixture_meV_per_atom": 94}, "structure": {"cell": {"a": 4.147, "b": 5.886, "c": 12.429}, "sites": [["V", "2a", 0, 0, 0], ["V", "4i", 0, 0, 0.3382], ["V", "4j", 0.5, 0, 0.1683], ["Fe", "4h", 0, 0.2632, 0.5], ["Fe", "8l", 0, 0.2446, 0.1702], ["Ga", "2d", 0.5, 0, 0.5]], "relaxed_in": "r²SCAN", "before_relaxation": {"source": "a calculated one from the Alexandria database", "space_group": "Immm", "cell": {"a": 4.067, "b": 5.729, "c": 12.185}, "sites": [["V", "2a", 0, 0, 0], ["V", "4i", 0, 0, 0.3355], ["V", "4j", 0.5, 0, 0.1667], ["Fe", "4h", 0, 0.2582, 0.5], ["Fe", "8l", 0, 0.2463, 0.1702], ["Ga", "2d", 0.5, 0, 0.5]]}}, "run_times": {"relaxation_and_ground_state": ["The learned potential PET-OMat, first guess at the structure, which DFT may not use (12 atoms): 11 s on 4 vCPUs (AMD EPYC).", "r²SCAN single point (12 atoms, 64 k-points, spin-polarised): 53 s on 4 vCPUs (AMD EPYC).", "r²SCAN relaxation, 2 runs (12 atoms, 243 k-points, spin-polarised): 14 s (8 steps) and 25 s (7 steps) on 16 vCPUs (AMD EPYC).", "r²SCAN single point (12 atoms, 320 k-points, light settings): 16 s on 4 vCPUs (AMD EPYC).", "r²SCAN single point, 76 runs (spin-polarised): from 6 s to 45 s (both of those: 12 atoms, 320 k-points, light settings) on 16 vCPUs (AMD EPYC), summing to 24 min.", "r²SCAN single point with band energies (12 atoms, 560 k-points, bands at 249 k-points, spin-polarised): 36 s on 16 vCPUs (AMD EPYC).", "Together these used 6.8 vCPU-hours."]}}